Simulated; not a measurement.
{"formula": "Ba6HfO8", "space_group": "Fm-3m", "property": "band gap", "method": {"name": "HSE06, without phonons or spin–orbit coupling, but for the values that name the coupling", "program": "dft", "known_error": "In our tests on 150 semiconductors to which it gave 1 to 4 eV, HSE06 missed the measured gap by 0.3 eV on average, and was up to about 1 eV too narrow in ionic ones."}, "notes": ["The change that spin–orbit coupling makes to the gap is from HSE06 made self-consistent with it.", "In our tests on 16 gaps under 4 eV, HSE06 with the coupling was 0.2 eV narrower than measured on average, and it can be 1 eV narrower in an ionic crystal."], "structure": {"cell": {"a": 10.761}, "sites": [["Ba", "24d", 0, 0.25, 0.25], ["Hf", "4a", 0, 0, 0], ["O", "8c", 0.25, 0.25, 0.25], ["O", "24e", 0.1992, 0, 0]], "relaxed_in": "r²SCAN", "starting_structure": "a calculated one from the Alexandria database"}, "values": {"band_gap_eV": 3.81, "gap_type": "direct", "valence_top_at": "Γ", "conduction_bottom_at": "Γ", "least_direct_gap_eV": 3.81, "band_gap_with_spin_orbit_eV": 3.74, "least_direct_gap_with_spin_orbit_eV": 3.74}, "ground_state": {"method": "r²SCAN", "program": "dft", "energy_above_hull_meV_per_atom": 67, "band_gap_eV": 2.82, "band_gap_with_spin_orbit_eV": 2.75, "magnetic_order": "none"}, "run_times": {"this_property": ["HSE06 single point with band energies (15 atoms, 3×3×3 k-mesh, bands at 1 k-point): 18 s on 16 vCPUs (AMD EPYC).", "HSE06 single point (15 atoms, 16 k-points): 8 s on 16 vCPUs (AMD EPYC).", "HSE06+SOC single point (15 atoms, 16 k-points): 42 s on 16 vCPUs (AMD EPYC).", "Together these used 18 vCPU-minutes."]}}